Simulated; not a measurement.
{"material": "amorphous Lu₀.₈Hf₀.₂O₁.₆ on monolayer WS₂", "family": "amorphous insulators on monolayer channels", "design": {"channel": "WS2", "host": "Lu", "guest": "Hf", "share": 0.2, "nitrogen": 0}, "what": "one periodic stack of amorphous Lu₀.₈Hf₀.₂O₁.₆ and monolayer WS₂, with two interfaces", "formula": "Hf8Lu32W12H8O68S24", "method": "A stack is periodic, with one perfect trigonal prismatic sheet of 12 formula units between the two faces of a film of the insulator. The film was melted and quenched alone by the learned potential PET-MAD, with every mass set to 25 u, and four hydrogens on each face, which extra anions balance (two H₂O in an oxide). Restraints kept it within 21 Å, the anions apart, and each hydrogen on an anion near its face. That potential, with D3's dispersion, laid the sheet on the film and set the stack's height. Then r²SCAN+rVV10 relaxed its atoms for up to about eight steps at Γ, and r²SCAN at one other k-point lined up the sheet and the film's middle by the potentials at their atoms. The insulator's edges are medians over 6 cells of the glass alone, which PET-MAD quenched and r²SCAN relaxed. They are from PBE0 with 1/ε∞ of exact exchange, in one snapshot of PET-MAD's zero-point and 300 K vibrations. The sheet is cut from the 2H crystal, as r²SCAN+rVV10 relaxes that. Its edges are the free sheet's in HSE06, each moved as spin–orbit coupling moves r²SCAN's. The code is our DFT code, but for the crystal, the spin–orbit shifts and the glass's ε∞, which are VASP's.", "check_against_measurements": {"summary": "This method failed its check, against 20 barriers for holes by photoemission on MoS₂ and WS₂ of one or more layers. A change of insulator was 1.31 eV off (root mean square), where 0.5 was allowed and predicting no change gives 1.28. The values were 1.0 eV off, and the worst, one each of TiO₂ and ZnO, 2.5 eV. Three changes of channel on silica were 0.95 eV off, against 0.57. Six conduction edges by internal photoemission were from 0.4 eV too low to 1.4 eV too high. These figures are from before hydrogen was tethered to the anions in the melt. The channel's gap, which the barrier for electrons subtracts, is unchecked, as are the density, the permittivity and the bonds.", "properties": {}}, "caveats": ["The barriers rest on the dipoles of the film's faces, which the potential and the assumed amount of hydrogen set, and the standard errors leave that out. The potential feels no long-range field, and nothing keeps a film unpolarised. So a stack's barriers are for the film's middle, between faces whose own can differ by 2 eV. An insulator that is grown on a sheet may meet it quite differently, and its screening of the sheet's gap isn't included.", "A stack has a gap if r²SCAN gives it over 0.3 eV at its one k-point. The others are averaged in, and the mean is unsound if they are the majority.", "By our own rule, a cell is partly crystallised if its cations' strongest Bragg peak is over half a perfect crystal's. Glassy ones have 0.15 to 0.4 of it, and some lie between.", "The hybrid's gaps of these glasses can miss those of real films by about 2 eV either way. Silica's is 9.9 eV against a measured 8.9 (Afanas'ev and Stesmans, 2000).", "The quick quench leaves defects in some films, such as molecules of water, or silicon with under four anions."], "this_stack": {"electron_barrier_ev": 2.837, "hole_barrier_ev": 0.888, "r2scan_gap_at_one_k_point_ev": 1.589}, "mean_of_all_stacks": {"electron_barrier_ev": 2.719, "hole_barrier_ev": 1.005, "percent_with_a_gap": 100.0}, "partly_crystallised": false, "strongest_bragg_peak_of_the_cations": 0.353, "closest_pair_across_without_hydrogen": {"atoms": "S–O", "angstrom": 2.76}, "hydrogens_on_no_anion": 0, "oxygens_with_two_or_more_hydrogens": 0, "quench_ps": 14.7, "structure_from_learned_potential": {"lattice_angstrom": [[10.97, 0.0, 0.0], [-5.485, 9.5, 0.0], [0.0, 0.0, 22.7]], "sites_fractional": [["W", 0.17, 0.654, 0.0521], ["S", 0.8363, 0.3202, 0.9845], ["S", 0.8379, 0.3201, 0.1228], ["W", 0.3374, 0.9866, 0.0552], ["S", 0.0021, 0.6551, 0.9839], ["S", 0.0036, 0.6528, 0.1202], ["W", 0.1696, 0.1538, 0.0554], ["S", 0.8321, 0.8167, 0.9877], ["S", 0.8371, 0.8204, 0.1245], ["W", 0.3357, 0.4866, 0.0539], ["S", 0.0023, 0.1514, 0.9858], ["S", 0.0026, 0.155, 0.1234], ["W", 0.502, 0.8209, 0.0549], ["S", 0.1696, 0.4859, 0.9838], ["S", 0.1692, 0.4885, 0.121], ["W", 0.5013, 0.318, 0.0558], ["S", 0.1718, 0.9881, 0.9876], ["S", 0.1691, 0.986, 0.124], ["W", 0.6689, 0.6532, 0.0566], ["S", 0.3365, 0.319, 0.9862], ["S", 0.3352, 0.3214, 0.124], ["W", 0.8353, 0.9858, 0.0552], ["S", 0.5045, 0.6553, 0.9867], ["S", 0.5005, 0.6531, 0.1244], ["W", 0.6696, 0.1537, 0.0542], ["S", 0.3376, 0.8223, 0.9849], ["S", 0.3333, 0.8178, 0.1234], ["W", 0.838, 0.4859, 0.0541], ["S", 0.5022, 0.1538, 0.9859], ["S", 0.5036, 0.153, 0.1241], ["W", 0.0021, 0.8199, 0.0544], ["S", 0.6701, 0.4852, 0.9894], ["S", 0.6704, 0.4852, 0.1239], ["W", 0.0029, 0.3203, 0.0533], ["S", 0.6698, 0.9863, 0.9856], ["S", 0.6694, 0.9874, 0.1235], ["O", 0.9534, 0.6266, 0.6483], ["O", 0.223, 0.89, 0.8394], ["O", 0.6238, 0.1021, 0.5216], ["O", 0.6941, 0.5623, 0.5926], ["O", 0.991, 0.1931, 0.3513], ["Hf", 0.245, 0.0155, 0.3173], ["Lu", 0.2372, 0.415, 0.7959], ["O", 0.945, 0.9047, 0.7724], ["O", 0.8349, 0.5542, 0.8323], ["Lu", 0.7517, 0.8299, 0.7293], ["Lu", 0.9015, 0.5872, 0.5576], ["O", 0.1631, 0.5775, 0.5922], ["O", 0.9933, 0.3059, 0.6485], ["O", 0.7112, 0.6172, 0.7225], ["Lu", 0.893, 0.038, 0.8318], ["O", 0.9459, 0.7338, 0.396], ["Lu", 0.9984, 0.7791, 0.8218], ["O", 0.5764, 0.2303, 0.8014], ["Lu", 0.3488, 0.0821, 0.793], ["Lu", 0.0027, 0.0421, 0.5459], ["O", 0.2163, 0.0673, 0.7201], ["O", 0.0566, 0.6469, 0.4876], ["Lu", 0.072, 0.5312, 0.6857], ["O", 0.0483, 0.9309, 0.2891], ["O", 0.8135, 0.054, 0.7384], ["Hf", 0.9284, 0.5391, 0.4133], ["O", 0.6504, 0.7248, 0.5051], ["Lu", 0.2729, 0.7473, 0.7896], ["Lu", 0.0308, 0.3131, 0.4336], ["O", 0.1332, 0.1689, 0.6149], ["O", 0.9086, 0.9278, 0.4527], ["O", 0.5141, 0.3684, 0.7069], ["O", 0.0944, 0.7344, 0.7436], ["O", 0.3015, 0.2084, 0.293], ["O", 0.9569, 0.8132, 0.5487], ["Lu", 0.4624, 0.5482, 0.6874], ["O", 0.9116, 0.9119, 0.6563], ["O", 0.2551, 0.8314, 0.3229], ["O", 0.1163, 0.4241, 0.252], ["O", 0.7826, 0.3766, 0.5871], ["Lu", 0.0295, 0.1499, 0.7033], ["Hf", 0.6319, 0.1802, 0.4407], ["Lu", 0.1354, 0.6006, 0.3028], ["O", 0.4384, 0.9478, 0.7517], ["O", 0.3398, 0.5478, 0.3313], ["O", 0.3973, 0.4356, 0.6005], ["Lu", 0.4169, 0.8819, 0.386], ["Lu", 0.6602, 0.1237, 0.7451], ["O", 0.2495, 0.3637, 0.707], ["O", 0.7725, 0.7988, 0.3452], ["Lu", 0.1968, 0.3212, 0.3096], ["Lu", 0.5637, 0.6727, 0.3088], ["O", 0.1014, 0.5208, 0.393], ["Lu", 0.3981, 0.0385, 0.551], ["O", 0.6319, 0.0042, 0.418], ["O", 0.7916, 0.1782, 0.8446], ["O", 0.833, 0.328, 0.4318], ["Lu", 0.3306, 0.2309, 0.6581], ["O", 0.2219, 0.4908, 0.493], ["O", 0.7825, 0.9828, 0.5639], ["O", 0.6871, 0.6152, 0.2528], ["O", 0.4123, 0.7269, 0.4475], ["Lu", 0.4341, 0.858, 0.6584], ["O", 0.23, 0.3224, 0.4035], ["Lu", 0.0931, 0.8686, 0.4684], ["Lu", 0.1671, 0.3765, 0.582], ["O", 0.2742, 0.9184, 0.6244], ["Lu", 0.957, 0.9917, 0.3635], ["Hf", 0.7536, 0.7102, 0.4359], ["O", 0.4316, 0.8291, 0.5615], ["O", 0.8183, 0.3634, 0.7279], ["O", 0.4734, 0.2364, 0.5951], ["O", 0.9146, 0.534, 0.3256], ["Lu", 0.0804, 0.8583, 0.6736], ["Lu", 0.8887, 0.4021, 0.8144], ["O", 0.3366, 0.641, 0.8541], ["O", 0.4776, 0.5619, 0.7842], ["O", 0.449, 0.1015, 0.3824], ["O", 0.7676, 0.5433, 0.4699], ["Lu", 0.7895, 0.188, 0.5949], ["O", 0.3577, 0.2868, 0.8291], ["Lu", 0.6025, 0.4416, 0.7954], ["O", 0.0026, 0.2324, 0.5208], ["O", 0.6729, 0.8513, 0.8225], ["Lu", 0.7466, 0.7796, 0.5945], ["O", 0.5897, 0.7651, 0.6586], ["Lu", 0.3348, 0.2079, 0.4371], ["O", 0.3098, 0.6575, 0.7053], ["Lu", 0.8966, 0.708, 0.2941], ["O", 0.5384, 0.8537, 0.3111], ["O", 0.6169, 0.0764, 0.6536], ["O", 0.4211, 0.4147, 0.481], ["O", 0.5187, 0.249, 0.4839], ["O", 0.299, 0.8828, 0.4742], ["Hf", 0.528, 0.678, 0.8559], ["Lu", 0.732, 0.459, 0.6698], ["Hf", 0.538, 0.4064, 0.5457], ["O", 0.061, 0.2167, 0.7977], ["O", 0.9788, 0.9296, 0.8831], ["O", 0.0962, 0.5, 0.785], ["Hf", 0.2553, 0.6854, 0.5163], ["O", 0.0519, 0.691, 0.2392], ["Lu", 0.6094, 0.8989, 0.5021], ["O", 0.2171, 0.0763, 0.5094], ["O", 0.5664, 0.5898, 0.393], ["O", 0.164, 0.0232, 0.393], ["Hf", 0.3698, 0.5272, 0.4262], ["O", 0.5953, 0.5433, 0.8797], ["H", 0.6282, 0.9386, 0.3148], ["H", 0.0415, 0.3779, 0.2239], ["H", 0.1159, 0.7698, 0.2156], ["H", 0.6621, 0.5543, 0.2189], ["H", 0.3657, 0.2906, 0.8715], ["H", 0.0516, 0.9697, 0.9124], ["H", 0.7148, 0.1538, 0.8714], ["H", 0.6745, 0.5597, 0.9038]]}, "structure_after_r2scan": {"lattice_angstrom": [[10.97, 0.0, 0.0], [-5.485, 9.5, 0.0], [0.0, 0.0, 22.7]], "sites_fractional": [["W", 0.1502, 0.6029, 0.0522], ["S", 0.8167, 0.2699, 0.9844], ["S", 0.8179, 0.2695, 0.1227], ["W", 0.3171, 0.9358, 0.0541], ["S", 0.9825, 0.6024, 0.9833], ["S", 0.9835, 0.6008, 0.1214], ["W", 0.1496, 0.1025, 0.0535], ["S", 0.8146, 0.7666, 0.9853], ["S", 0.8182, 0.7698, 0.1234], ["W", 0.3163, 0.4358, 0.0526], ["S", 0.9823, 0.1022, 0.9842], ["S", 0.9835, 0.1032, 0.1227], ["W", 0.4829, 0.7701, 0.0539], ["S", 0.1498, 0.4356, 0.9828], ["S", 0.1509, 0.4368, 0.1209], ["W", 0.483, 0.2683, 0.0545], ["S", 0.1511, 0.9356, 0.9852], ["S", 0.1497, 0.936, 0.1228], ["W", 0.6502, 0.6021, 0.0549], ["S", 0.3174, 0.2683, 0.9845], ["S", 0.3156, 0.2699, 0.1227], ["W", 0.8167, 0.9351, 0.0537], ["S", 0.4853, 0.605, 0.985], ["S", 0.4813, 0.602, 0.1229], ["W", 0.6503, 0.1026, 0.0538], ["S", 0.3175, 0.7711, 0.984], ["S", 0.3151, 0.7677, 0.1229], ["W", 0.817, 0.4357, 0.0536], ["S", 0.4833, 0.1025, 0.9846], ["S", 0.4839, 0.1019, 0.1234], ["W", 0.9829, 0.7683, 0.0535], ["S", 0.6494, 0.4344, 0.986], ["S", 0.6504, 0.4349, 0.1237], ["W", 0.9838, 0.2696, 0.053], ["S", 0.6502, 0.9358, 0.9843], ["S", 0.6504, 0.936, 0.123], ["O", 0.9662, 0.6467, 0.6445], ["O", 0.2053, 0.8849, 0.8406], ["O", 0.6306, 0.124, 0.5224], ["O", 0.701, 0.5804, 0.5925], ["O", 0.9993, 0.2125, 0.3509], ["Hf", 0.2554, 0.0389, 0.3178], ["Lu", 0.2407, 0.4254, 0.8013], ["O", 0.9699, 0.952, 0.7713], ["O", 0.851, 0.5452, 0.8422], ["Lu", 0.7658, 0.844, 0.7297], ["Lu", 0.9048, 0.6023, 0.5547], ["O", 0.1795, 0.5983, 0.5934], ["O", 0.9973, 0.3246, 0.65], ["O", 0.784, 0.6537, 0.7434], ["Lu", 0.8912, 0.0467, 0.8338], ["O", 0.9577, 0.7559, 0.3943], ["Lu", 0.9766, 0.7683, 0.8087], ["O", 0.5542, 0.2293, 0.8011], ["Lu", 0.3338, 0.0805, 0.7956], ["Lu", 0.0116, 0.0599, 0.548], ["O", 0.2296, 0.079, 0.7177], ["O", 0.0668, 0.6664, 0.4872], ["Lu", 0.0879, 0.5563, 0.6838], ["O", 0.0585, 0.9506, 0.2889], ["O", 0.8112, 0.0642, 0.7398], ["Hf", 0.9399, 0.5608, 0.4121], ["O", 0.6574, 0.744, 0.5037], ["Lu", 0.2745, 0.7558, 0.7934], ["Lu", 0.0382, 0.3326, 0.4334], ["O", 0.1414, 0.1888, 0.6177], ["O", 0.9141, 0.946, 0.4524], ["O", 0.5383, 0.4169, 0.7031], ["O", 0.1071, 0.7516, 0.7387], ["O", 0.3092, 0.2299, 0.2913], ["O", 0.9637, 0.8305, 0.5479], ["Lu", 0.4458, 0.566, 0.6876], ["O", 0.9192, 0.9282, 0.6546], ["O", 0.2661, 0.8551, 0.3223], ["O", 0.1124, 0.4384, 0.2526], ["O", 0.7902, 0.3943, 0.5892], ["Lu", 0.0287, 0.1647, 0.7049], ["Hf", 0.6398, 0.206, 0.4423], ["Lu", 0.1486, 0.6233, 0.303], ["O", 0.435, 0.9539, 0.7536], ["O", 0.3452, 0.5701, 0.3284], ["O", 0.3962, 0.4552, 0.6022], ["Lu", 0.4239, 0.9065, 0.3877], ["Lu", 0.6537, 0.1319, 0.7474], ["O", 0.2477, 0.3688, 0.7134], ["O", 0.7811, 0.8173, 0.3437], ["Lu", 0.2043, 0.3418, 0.3093], ["Lu", 0.5714, 0.6933, 0.3087], ["O", 0.1126, 0.5417, 0.3922], ["Lu", 0.4061, 0.0593, 0.551], ["O", 0.6388, 0.0306, 0.4179], ["O", 0.7687, 0.1714, 0.8448], ["O", 0.842, 0.3502, 0.4321], ["Lu", 0.3407, 0.2545, 0.663], ["O", 0.2267, 0.5099, 0.4924], ["O", 0.789, 0.0029, 0.5642], ["O", 0.6934, 0.6292, 0.2532], ["O", 0.4195, 0.7481, 0.4473], ["Lu", 0.4388, 0.8742, 0.6584], ["O", 0.2392, 0.3447, 0.4023], ["Lu", 0.1009, 0.8874, 0.4681], ["Lu", 0.17, 0.3925, 0.5806], ["O", 0.2821, 0.9272, 0.6216], ["Lu", 0.9655, 0.0108, 0.3634], ["Hf", 0.7611, 0.7295, 0.435], ["O", 0.4454, 0.846, 0.5616], ["O", 0.8035, 0.3721, 0.7349], ["O", 0.4714, 0.2527, 0.5963], ["O", 0.9253, 0.5534, 0.3244], ["Lu", 0.092, 0.8765, 0.6687], ["Lu", 0.9087, 0.3975, 0.8152], ["O", 0.35, 0.6432, 0.8557], ["O", 0.4921, 0.5673, 0.7825], ["O", 0.4544, 0.126, 0.3839], ["O", 0.7789, 0.5656, 0.4672], ["Lu", 0.7914, 0.203, 0.5977], ["O", 0.3317, 0.2829, 0.8332], ["Lu", 0.623, 0.4491, 0.7933], ["O", 0.0115, 0.2484, 0.5197], ["O", 0.6829, 0.8539, 0.823], ["Lu", 0.751, 0.7977, 0.5929], ["O", 0.6026, 0.7745, 0.6618], ["Lu", 0.3409, 0.229, 0.4385], ["O", 0.3209, 0.6719, 0.7054], ["Lu", 0.907, 0.7276, 0.2942], ["O", 0.5474, 0.8758, 0.3132], ["O", 0.617, 0.0891, 0.6548], ["O", 0.4267, 0.4385, 0.4821], ["O", 0.5271, 0.2751, 0.4856], ["O", 0.3089, 0.9046, 0.4748], ["Hf", 0.5433, 0.6773, 0.8542], ["Lu", 0.7524, 0.488, 0.6712], ["Hf", 0.5361, 0.4255, 0.5491], ["O", 0.038, 0.2522, 0.8067], ["O", 0.9529, 0.9067, 0.8842], ["O", 0.1121, 0.5249, 0.7828], ["Hf", 0.2659, 0.7059, 0.517], ["O", 0.0614, 0.7117, 0.2367], ["Lu", 0.6197, 0.9212, 0.501], ["O", 0.2232, 0.0949, 0.51], ["O", 0.5719, 0.6108, 0.3926], ["O", 0.1718, 0.0449, 0.3931], ["Hf", 0.3762, 0.5486, 0.4261], ["O", 0.6333, 0.5614, 0.8791], ["H", 0.6374, 0.9597, 0.319], ["H", 0.0188, 0.3834, 0.2367], ["H", 0.126, 0.7975, 0.2168], ["H", 0.6618, 0.5528, 0.2256], ["H", 0.3416, 0.2821, 0.8755], ["H", 0.0497, 0.9487, 0.8965], ["H", 0.6872, 0.1536, 0.8676], ["H", 0.7307, 0.5775, 0.8821]]}, "definitions": "The barrier for holes is the channel's valence edge less the insulator's, and that for electrons is the insulator's conduction edge less the channel's. By our own rule, the glass's valence edge passes over one filled level for every 20 anions, which in oxides usually puts it 0.2 to 0.7 eV under the highest, and with nitrogen can put it further. Its conduction edge passes over up to as many empty levels that are spread over fewer than ten atoms.", "run_times": ["r²SCAN and HSE06 on the channel in our DFT code, 2 runs (3 to 12 atoms): 22 to 28 s each on 16 vCPUs (AMD EPYC, Intel Xeon).", "melt, quench and vibrations of the glass with PET-MAD, 6 runs (104 atoms): 2,492 to 2,646 s each on 4 vCPUs (AMD EPYC).", "r²SCAN relaxation of the glass in our DFT code, 6 runs (104 atoms): 141 to 782 s each on 16 vCPUs (AMD EPYC, Intel Xeon).", "levels of the glass in our DFT code, once with HSE06 and twice with dielectric-dependent PBE0, 6 runs (104 atoms): 577 to 1,160 s each on 16 vCPUs (AMD EPYC, Intel Xeon).", "melt and quench of the film with PET-MAD, 16 runs (116 atoms): 1,221 to 2,185 s each on 4 vCPUs (AMD EPYC, Intel Xeon).", "relaxation of the sheet on the film with PET-MAD and D3, 16 runs (152 atoms): 418 to 865 s each on 4 vCPUs (AMD EPYC).", "r²SCAN+rVV10 relaxation of the stack in our DFT code, 15 runs (152 atoms): 86 to 176 s each on 16 vCPUs (AMD EPYC).", "r²SCAN+rVV10 relaxation of the stack in our DFT code, with no result as it stopped with an error, 2 runs: 186 to 272 s each on 16 vCPUs (AMD EPYC)."]}